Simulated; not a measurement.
{"formula": "La2Cu2Sn", "space_group": "Cmmm", "property": "orbital make-up of the electronic states", "method": {"name": "r²SCAN, with Löwdin's projections of the states", "program": "our DFT code", "known_error": "In our tests on 61 crystals, our DFT code and VASP agreed within 0.05 eV on a centre and 1 point on a share nine times in ten, but another choice of orbitals often changes a share by 10 to 60% of itself, and typically moves a centre by 0.1 eV, or by 0.3 for an early metal's d and 0.7 for a metal's p."}, "notes": ["Our DFT code projects the states on free atoms' orbitals, made orthogonal by Löwdin's method, and our own script averages over energy, so counts and shares are approximate.", "A shell's centre is the mean energy of the middle 80% of its filled states, over all its element's atoms, and its marks are the means around their 10% and 90% points. Its count includes its share of the bonds, so a formally empty shell has one too.", "Energies are from the Fermi level, and states are counted down to −12 eV, or −17 for La 5d, Sn 5s and Sn 5p. A shell may have gaps between its marks, so its centre is a mean and needn't be a level. Weight in a distant band can pull a mark far out, and the centre too.", "Densities of states are of both spins, and are converged to about 5%, except beside narrow peaks and in dips. Those at the Fermi level are averaged over about 0.1 eV, so beside a steep edge they take in its tail.", "The rest of the states lies in shells that aren't named, such as most elements' outer s, or in no orbital, as between the atoms. Most metals' empty p shells aren't projected on, so their neighbours' counts and shares take in part of that weight.", "The d shell of La is wide enough to take in part of the neighbours' states, so its weight in the filled states and at the Fermi level can be too high.", "The f shell of La is empty in the free atom, so its count is mixed in from other states, and its weight in the filled states and at the Fermi level depends much on the projection.", "These states are calculated without spin–orbit coupling, which would split Sn 5p."], "structure": {"cell": {"a": 4.455, "b": 14.113, "c": 3.863}, "sites": [["La", "4i", 0, 0.1286, 0], ["Cu", "4j", 0, 0.2959, 0.5], ["Sn", "2c", 0.5, 0, 0.5]], "relaxed_in": "r²SCAN", "starting_structure": "a calculated one from the Alexandria database"}, "values": {"filled_shells": {"La 5d": {"electrons_per_atom": 2.3, "centre_eV": -2.12, "lower_mark_eV": -5.2, "upper_mark_eV": -0.3}, "La 4f": {"electrons_per_atom": 0.2, "centre_eV": -1.55, "lower_mark_eV": -3.8, "upper_mark_eV": -0.2}, "Cu 3d": {"electrons_per_atom": 9.7, "centre_eV": -3.22, "lower_mark_eV": -3.7, "upper_mark_eV": -2.6}, "Sn 5s": {"electrons_per_atom": 1.4, "centre_eV": -7.29, "lower_mark_eV": -8.0, "upper_mark_eV": -4.2}, "Sn 5p": {"electrons_per_atom": 2.9, "centre_eV": -1.94, "lower_mark_eV": -3.9, "upper_mark_eV": -0.6}}, "states_at_the_fermi_level_per_eV_per_atom": 0.7, "mean_states_per_eV_per_atom_in_ranges_from_the_fermi_level": {"−1.5 to 0 eV": 0.59, "−0.3 to 0 eV": 0.59, "0 to 0.3 eV": 0.9, "0 to 1.5 eV": 0.75}, "shares_at_the_fermi_level_percent": {"La 5d": 62, "Sn 5p": 12, "La 4f": 6, "Cu 3d": 4, "Sn 5s": 1, "the rest": 15}, "states_at_the_fermi_level_per_eV_per_atom_of_its_element": {"La 5d": 1.08, "La 4f": 0.1, "Cu 3d": 0.069, "Sn 5s": 0.035, "Sn 5p": 0.43}}, "ground_state": {"method": "r²SCAN", "program": "our DFT code", "energy_above_hull_meV_per_atom": 53, "magnetic_order": "none"}, "notes_on_the_results": {"notes": ["Within 1.5 eV of the Fermi level the density of states, per eV and atom and averaged over about 0.1 eV, is highest (1.18) at the upper end of that range. Within 1.5 eV of the Fermi level it is lowest (0.31) at +1.10 eV."]}, "run_times": {"this_property": ["Our DFT code, r²SCAN single point with density of states (5 atoms, 9×9×9 k-mesh, 4,352-point k-mesh for the density of states): 22 s on 16 vCPUs (AMD EPYC)."]}}